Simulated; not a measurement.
{"step": "SiFN(CH3)2* → SiN(CH3)2* + F*", "face": "NiSi(111)", "about": "Part of a network of reactions for the thermal atomic layer deposition of NiSi on itself. The slab was cut from the crystal at rev-vdW-DF2's lattice (a = 5.156, b = 3.364, c = 5.600 Å), and is 8.2 Å thick, with its lowest 57% of atoms held and Ni and Si outermost. In rev-vdW-DF2 it had the lowest surface energy, by only 1 to 3%, of 39 endings of 9 low-index faces that aren't polar, each in its smallest cell, at chemical potentials midway between those of the film's equilibria with its two neighbouring solids. In rev-vdW-DF2's tests of this slab with Cl, CO and an adatom, a finer k-mesh than the energies' moved an energy of adsorption by up to 0.01 eV (0.8%), a wider cell (where the site was the same) by 0.009 eV (0.7%), and more held layers by 0.03 eV (2.3%), where the percentages are of those energies' mean size.", "method": "Plane-wave PAW DFT in our DFT code. rev-vdW-DF2 made the structures and vibrations, from starts that learned potentials proposed, and r²SCAN+rVV10, optB88-vdW and RPBE are single points on those structures. optB88-vdW is close kin to rev-vdW-DF2, so their agreement shows little, and RPBE has no dispersion, so it binds large fragments too weakly. A star marks what is adsorbed. Each fragment is alone in its cell on a clean face, where a film that grows is crowded and rough. Energies are electronic, with no zero-point energy unless they say so. The slab is Ni42Si48, with its lowest 51 atoms held, in a cell of 1.16 nm² by 25 Å, with a dipole correction. Its k-mesh is 2×2 shifted for structures and 3×3 shifted for energies, which are extrapolated from a Gaussian smearing of 0.2 eV. Each energy had a search for lower electronic states. rev-vdW-DF2's also tested for a magnet, and the other methods have spin only where it found one. Wavenumbers are with the slab held still, so by the reduced mass the stretch of a bond to one of its atoms is too low, by up to about half where that atom is much the lighter. Reactants and products are each at their lowest found, and apart, from runs that aren't among those timed here. Atoms count as bonded within 1.22 times the sum of their covalent radii plus 0.1 Å, and hollows of different stacking aren't told apart.", "search": "The learned potential PET-MAD began 18 scans and 40 guesses with the bonds half made, and refined the lowest, which it also tried at 24 other places. Another learned potential climbed from 32 copies of the lowest tops. DFT tried 3 of the lowest paths, and a lower one may exist. Moves between sites and conformers are taken to be faster than the step. One calculator jumped between all these structures, which is the likely cause of any warning on its trajectory's energy.", "known_errors": ["Against 15 barriers of small molecules on Ru, Rh, Ir and NiAl, derived from measurements (three are those of functionals that match molecular beams, one of them RPBE), the mean absolute error was 0.41 eV (46% of the mean size) in rev-vdW-DF2, 0.50 (55%) in r²SCAN+rVV10, 0.35 (39%) in optB88-vdW and 0.16 (18%) in RPBE. On average rev-vdW-DF2 put the 7 from the gas 0.56 eV (77%) too low, the 5 splittings on the surface 0.29 eV (31%) too low and the 3 recombinations 0.28 eV (22%) too high. In rev-vdW-DF2, 29 differences between them of over 0.2 eV (0.87 on average) were 58% off, and 86% had the right sign. So rev-vdW-DF2 missed our pass mark (0.2 eV and 25%, with differences under 50% off and 85% right in sign). RPBE met it. Trends between faces are barely tested. No measured case had a halogen, a precursor or a large ligand, or was on Mo or a silicide.", "A random 162 steps were searched again on PET-MAD alone, about three times as hard and from another seed. In rev-vdW-DF2 its top was over 0.1 eV lower (about 14% of a typical barrier) in 24, and that much higher in 11. Only 10 of the lower ones were converged saddles that lead to the products, and those were at most 0.5 eV lower.", "As a test of the program alone, VASP made r²SCAN+rVV10 single points on the same structures for 1099 steps of smaller fragments without spin. Its barriers differed from our DFT code's by a mean 0.004 eV (0.6% of their mean size), and by at most 0.03."], "outcome": "The top is a saddle that was converged on DFT's forces, with a negative curvature along its mode. DFT relaxations from its two sides gave the structures before and after it. Those could stop at 0.05 eV/Å, so either may be a shelf and no true minimum.", "top_above_the_reactants_eV": {"rev-vdW-DF2": 0.95, "r²SCAN+rVV10": 1.06, "optB88-vdW": 0.91, "RPBE": 0.75, "range": "0.31 eV, 34% of their mean size (0.15 eV without RPBE)"}, "reaction_energy_eV": {"rev-vdW-DF2": -0.26, "r²SCAN+rVV10": -0.38, "optB88-vdW": -0.16, "RPBE": -0.37, "range": "0.22 eV, 75% of their mean size (0.22 eV without RPBE)", "signs": "agree"}, "rates": {"about": "By transition-state theory, at kT/h over the highest in free energy of the top and the two sides, with no tunnelling, diffusion or count of equivalent paths. Where two fragments meet, a constant is per site, and is to be multiplied by both coverages. The adsorbate's atoms vibrate harmonically on a rigid slab, with imaginary modes and those under 50 cm⁻¹ raised to that, which understates the entropy of what is loosely bound.", "°C": [200, 300, 400], "forward": {"rev-vdW-DF2_zero_point_change_to_the_top_eV": -0.04, "rev-vdW-DF2_prefactor_over_the_top_at_300_°C_per_s": "3.3e+13", "log10_rate_constant_per_s": {"rev-vdW-DF2": [3.8, 5.5, 6.7], "r²SCAN+rVV10": [2.6, 4.5, 5.9], "optB88-vdW": [4.2, 5.9, 7.0], "RPBE": [6.0, 7.3, 8.3], "range": [3.4, 2.8, 2.4], "range_without_RPBE": [1.6, 1.4, 1.1]}}, "backward": {"rev-vdW-DF2_zero_point_change_to_the_top_eV": -0.03, "rev-vdW-DF2_prefactor_over_the_top_at_300_°C_per_s": "2.4e+13", "log10_rate_constant_per_s": {"rev-vdW-DF2": [0.7, 3.0, 4.6], "r²SCAN+rVV10": [-1.7, 0.9, 2.8], "optB88-vdW": [2.2, 4.2, 5.6], "RPBE": [1.8, 3.8, 5.3], "range": [3.9, 3.3, 2.8], "range_without_RPBE": [3.9, 3.3, 2.8]}}}, "in_rev-vdW-DF2": {"apart": {"SiFN(CH3)2*": "N to 1 Si; Si to 1 Ni and 2 Si", "SiN(CH3)2*": "N to 1 Si; Si to 3 Ni and 3 Si", "F*": "F to 1 Si"}, "along_the_path": {"before": {"eV_against_the_top_on_the_structures_mesh": -0.19, "parting_Si10–F11_Å": 1.64, "bonded": "N to 1 Ni; Si to 1 Ni and 2 Si"}, "top": {"eV_against_the_top_on_the_structures_mesh": 0.0, "parting_Si10–F11_Å": 1.72, "bonded": "Si to 1 Ni and 2 Si"}, "after": {"eV_against_the_top_on_the_structures_mesh": -0.67, "parting_Si10–F11_Å": 3.12, "bonded": "Si to 1 Ni and 3 Si; F to 1 Si"}}, "at_the_top": {"bonds_to_the_slab_Å": {"Si10–Si(s)": [2.37, 2.42], "Si10–Ni(s)": [2.47]}, "own_bonds_Å": {"C1–N5": 1.46, "N5–C6": 1.46, "N5–Si10": 1.73, "Si10–F11": 1.72}, "bader_charge_e": -0.12, "bader_charges_e": {"C1": 0.34, "N5": -1.41, "C6": 0.34, "Si10": 1.43, "F11": -0.88}, "work_function_eV": {"clean": 4.92, "with_it": 4.31}, "d_band_centre_of_the_bonded_atoms_when_clean_eV": -2.02, "largest_move_of_a_slab_atom_Å": 0.71, "wavenumbers_cm-1": "37i 67 88 102 117 148 179 211 221 242 319 377 392 571 646 961 1046 1073 1119 1149 1256 1393 1416 1416 1427 1442 1463 2889 2892 2938 2945 2994 2997", "structure_Å": "C1 0.00 0.00 3.14; H2 0.64 0.03 4.04; H3 0.28 0.84 2.49; H4 -1.05 0.14 3.45; N5 0.15 -1.26 2.43; C6 -0.30 -2.42 3.20; H7 0.31 -2.56 4.10; H8 -0.24 -3.33 2.59; H9 -1.35 -2.28 3.51; Si10 1.18 -1.44 1.05; F11 2.71 -1.84 1.71; Si(s) 1.54 0.47 -0.30; Si(s) 0.68 -3.44 -0.23; Ni(s) -0.91 -1.61 -0.25"}}, "notes_on_the_results": {"doubts": ["SiFN(CH3)2* moves an atom of the slab by 0.8 Å, so it doesn't simply lie on the face as that was cut."]}, "run_times": ["a search for a fragment's poses with the learned potential PET-MAD (101 atoms): 850 s on 16 vCPUs (AMD EPYC).", "a search for a step's saddles with the learned potential PET-MAD (101 atoms): 782 s on 16 vCPUs (AMD EPYC).", "rev-vdW-DF2 search for a saddle and its ends in our DFT code, with the learned potential PET-MAD choosing the steps, 2 runs (101 atoms): 382 to 682 s each on 16 vCPUs (AMD EPYC).", "rev-vdW-DF2 relaxation of a slab in our DFT code (90 atoms): 40 s on 16 vCPUs (AMD EPYC).", "rev-vdW-DF2 single point on a slab in our DFT code, with a search for lower electronic states, 3 runs (90 to 101 atoms): 27 to 324 s each on 16 vCPUs (AMD EPYC).", "r²SCAN+rVV10 single point on a slab in our DFT code, with a search for lower electronic states, 2 runs (90 to 101 atoms): 126 to 166 s each on 16 vCPUs (AMD EPYC).", "optB88-vdW single point on a slab in our DFT code, with a search for lower electronic states, 2 runs (90 to 101 atoms): 44 to 50 s each on 16 vCPUs (AMD EPYC).", "RPBE single point on a slab in our DFT code, with a search for lower electronic states, 2 runs (90 to 101 atoms): 29 to 41 s each on 16 vCPUs (AMD EPYC).", "searches for saddles and their ends with a learned potential, and not DFT (101 atoms): 27 s on one shared H100.", "rev-vdW-DF2 force constants of an adsorbate by finite differences in our DFT code, 2 runs (101 atoms): 366 to 1,202 s each on 16 vCPUs (AMD EPYC)."]}